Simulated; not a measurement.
{"formula": "Ba5Er8Zn4O21", "space_group": "I4/m", "property": "effective masses", "method": {"name": "r²SCAN without spin–orbit coupling or phonons, as the bare bands' conductivity masses, averaged over each edge's carriers at 300 K", "program": "Our DFT code and BoltzTraP2 26.3.1", "known_error": "We have no test with 4f electrons in the core, and in our tests against HSE06 with spin–orbit coupling, r²SCAN's mean masses were 8% off for the electrons of 12 semiconductors and 13% off for the holes of nine, which were mostly too light."}, "notes": ["A carrier's mass is the harmonic mean over directions.", "The distance to the next band is the least at one k-point, among the states within 0.1 eV of the edge.", "Real 4f levels, which are left out, can lie within the gap, and then take the place of a band edge.", "Coordinates of k are in the reciprocal axes of the conventional cell.", "The remaining notes are on the crystal's structure and ground state.", "Er is calculated as trivalent, with its 4f electrons held in the core, so their moment and levels are left out. Its PAW file is pslibrary's, regenerated with an added f projector that was set by agreement with VASP.", "The gap in r²SCAN is usually too narrow, but the 4f levels that are left out, above all Pr's and Tb's, can really lie inside a wide gap, and make the real one narrower still."], "structure": {"cell": {"a": 13.642, "c": 5.661}, "sites": [["Ba", "2a", 0, 0, 0], ["Ba", "8h", 0.1398, 0.4641, 0], ["Er", "8h", 0.168, 0.7525, 0], ["Er", "8h", 0.3577, 0.5881, 0], ["Zn", "8h", 0.0405, 0.2498, 0], ["O", "2b", 0, 0, 0.5], ["O", "8h", 0.0386, 0.6294, 0], ["O", "16i", 0.0482, 0.8226, 0.2502], ["O", "16i", 0.1481, 0.2574, 0.2481]], "relaxed_in": "r²SCAN", "starting_structure": "a measured one from the Crystallography Open Database"}, "values": {"electron_mass_mₑ": 2.2, "electron_masses_by_direction_mₑ": {"in the ab plane": 5.7, "along c": 1.0}, "electron_density_of_states_mass_mₑ": 3.3, "effective_density_of_conduction_states_at_300_K_per_cm3": 1.5e+20, "conduction_bottom_at": "zone-boundary point k = (0.5, 0.5, 0)", "distance_to_the_next_conduction_band_eV": 0.22, "hole_mass_mₑ": 1.5, "hole_masses_by_direction_mₑ": {"in the ab plane": 5.7, "along c": 0.59}, "hole_density_of_states_mass_mₑ": 2.2, "effective_density_of_valence_states_at_300_K_per_cm3": 8e+19, "valence_top_at": "zone-boundary point k = (1, 0, 0)", "distance_to_the_next_valence_band_eV": 0.02}, "ground_state": {"method": "r²SCAN", "program": "our DFT code", "energy_above_hull_meV_per_atom": 0, "magnetic_order_without_4f_moments": "none"}, "run_times": {"this_property": ["Our DFT code, r²SCAN single point with band energies, 5 runs (38 atoms, 24 k-points): from 25 s (bands at 28 k-points) to 74 s (bands at 320 k-points) on 16 vCPUs (AMD EPYC), summing to 4.6 min.", "BoltzTraP2, band interpolation and Boltzmann transport (38 atoms, 8 bands, 376 irreducible k-points): 3 s on 4 vCPUs (AMD EPYC).", "Together these used 73 vCPU-minutes."]}}